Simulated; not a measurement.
{"formula": "ScNiPtZn", "space_group": "F-43m", "property": "Bader charges", "method": {"name": "r²SCAN, with Bader's analysis of the density", "program": "our DFT code", "known_error": "In our tests on over 100 crystals, our DFT code's and VASP's mean charges of an element differed by 0.01 e in the median, and by about 0.3 e at most, in perchlorates, where our DFT code's match a calculation with all the electrons."}, "notes": ["A Bader charge is not an oxidation state: in a salt it's usually smaller, and in an alloy it also counts how the atoms share the space.", "Our own script averages the atoms' charges, and gives any maximum of the density on a bond between two like atoms of a non-metal or metalloid to those atoms.", "Electrons between the atoms, as in an electride, count as an atom's unless the density has a maximum there.", "The values leave out spin–orbit coupling."], "structure": {"cell": {"a": 6.176}, "sites": [["Sc", "4a", 0, 0, 0], ["Ni", "4c", 0.25, 0.25, 0.25], ["Pt", "4d", 0.75, 0.75, 0.75], ["Zn", "4b", 0.5, 0.5, 0.5]], "relaxed_in": "r²SCAN", "starting_structure": "a calculated one from the Open Quantum Materials Database"}, "values": {"mean_charges_e": {"Sc": 1.61, "Ni": -0.4, "Pt": -1.49, "Zn": 0.28}, "mean_basin_volumes_Å3": {"Sc": 9.5, "Ni": 14.5, "Pt": 22.4, "Zn": 12.4}}, "ground_state": {"method": "r²SCAN", "program": "our DFT code", "energy_above_hull_meV_per_atom": 76, "magnetic_order": "none"}, "run_times": {"this_property": ["Our DFT code, r²SCAN single point with Bader charges (4 atoms, 15×15×15 k-mesh): 33 s on 4 vCPUs (Intel Xeon)."]}}